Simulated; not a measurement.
{"formula": "HgInAsSe", "space_group": "R3m", "property": "Seebeck coefficient against doping and temperature", "of": {"carriers": "electrons"}, "method": {"name": "Boltzmann equation at a constant relaxation time, on HSE06's bands with spin–orbit coupling, as our own script fitted them to its levels and r²SCAN's", "program": "The DFT code and BoltzTraP2 26.3.1", "known_error": "In our tests on five undoped semimetals at 300 K, it had the wrong sign in two, and missed the measured coefficients by 8 to 79 μV/K, while it gave another, Fe₂VAl, a false gap of about 1 eV. In later tests with the DFT code on ScAs and WSi₂, whose bands overlap by over 1 eV, it had the right signs, and missed their small coefficients by up to 7 μV/K. In our tests on 16 doped crystals with gaps under 1 eV in r²SCAN, it missed 66 measured coefficients by 20 μV/K in the median, and nine in ten by under 70."}, "notes": ["BoltzTraP2 interpolated the bands from 203 k-points that symmetry leaves distinct, and misses further points near the edges by about 15 meV.", "The undoped values hang on the gap, and the coefficient above all on the assumption that electrons and holes have the same relaxation time.", "Each mass is that of one parabolic band with as many electrons and the same conductivity or Seebeck coefficient. Those are of the electrons alone, and count the undoped crystal's own among them.", "The values without an axis are for grains of all orientations side by side.", "While one sign of carrier conducts, the coefficient depends on how the relaxation time changes with energy, and not on its length. The second set of values has scattering in proportion to the density of states, which in doped crystals missed measurements by more, nearly always falling short, and sometimes had the wrong sign.", "Doping only moves the Fermi level in the static crystal's bands, which is crude at 10²¹ per cm³. Phonon drag and polarons are left out, and whether the crystal can be so doped or so heated isn't calculated."], "caution": "Some of these results are doubtful; see the notes after them.", "values": {"seebeck_coefficient_microvolt_per_K": null}, "structure": {"cell": {"a": 4.311, "c": 21.274}, "sites": [["Hg", "3a", 0, 0, 0], ["In", "3a", 0, 0, 0.4926], ["As", "3a", 0, 0, 0.1207], ["Se", "3a", 0, 0, 0.6159]], "relaxed_in": "r²SCAN+rVV10", "starting_structure": "a calculated one, made by putting other elements into a structure from the Materials Project or the Crystallography Open Database and relaxing it with the learned potential PET-OMat"}, "ground_state": {"method": "r²SCAN+rVV10", "program": "dft", "energy_above_hull_meV_per_atom": 24, "magnetic_order": "none"}, "notes_on_the_results": {"notes": ["The interpolation misses further points near the edges by about 15 meV, which is more than our check allows. So the figures are only a guide, and aren't counted as this crystal's values.", "The bands are r²SCAN's, corrected by a fit to HSE06's own levels at 82 k-points. Near the edges the fit misses a point that is left out of it by about 29 meV, on average.", "The bands have a gap of 0.09 eV, against next to no gap or overlap in r²SCAN with spin–orbit coupling. A narrow gap or an overlap can change much with the method, and these results with it.", "Within 0.3 eV of their bottom, the conduction bands have minima at Γ (one valley). Near the valence band's top the fit misses one of HSE06's own levels by 57 meV.", "If the real crystal has a gap, even HSE06 may leave it too narrow or closed, since the structure was relaxed without one, which can move the bonds that set it.", "The undoped crystal's own electrons and holes change the coefficient by 10 μV/K or more up to 10¹⁸ per cm³ at 600 K and up to 10¹⁸ at 900 K, and the second set's often at heavier doping and lower temperature too. Those values hang on the gap, and on giving electrons and holes the same relaxation time.", "A null Seebeck coefficient at one doping is where the Fermi level would lie over 0.5 eV beyond the gap, which wasn't calculated.", "The highest power factor is sought among the dopings of 10¹⁷ to 10²¹ per cm³ that give the coefficient the carriers' own sign, and leave the Fermi level within 0.5 eV of the gap. At 600 and 900 K its coefficient is under 100 μV/K in size, so the carriers' own conduction of heat would leave a poor thermoelectric.", "The remaining notes are on the crystal's structure and ground state.", "The ground state's bands, in r²SCAN+rVV10, touch or overlap only slightly, and that functional can close a real gap."]}, "run_times": {"this_property": ["r²SCAN single point, 2 runs (4 atoms): 4 s (108 k-points) and 31 s (2,048 k-points) on 4 vCPUs (AMD EPYC).", "r²SCAN single point with band energies, 2 runs (4 atoms, 500 k-points): 13 s (bands at 3 k-points) and 22 s (bands at 213 k-points) on 4 vCPUs (AMD EPYC).", "r²SCAN single point with band energies (4 atoms, 500 k-points, bands at 663 k-points): 14 s on 16 vCPUs (AMD EPYC).", "r²SCAN+SOC single point with band energies, 5 runs (4 atoms, 500 k-points): from 14 s (bands at 26 k-points) to 31 s (bands at 48 k-points) on 16 vCPUs, summing to 1.7 min.", "Gaussian-process model of a hybrid's correction to the bands, 5 runs: 1 to 3 s each on 4 vCPUs (AMD EPYC), summing to 9 s.", "HSE06+SOC single point with band energies, 4 runs (4 atoms, 64 k-points, light settings): from 4.4 min (bands at 17 k-points) to 5.3 min (bands at 21 k-points) on 16 vCPUs (AMD EPYC), summing to 19 min.", "BoltzTraP2, band interpolation and Boltzmann transport (4 atoms, 10 bands, 203 irreducible k-points): 24 s on 4 vCPUs (AMD EPYC).", "BoltzTraP2, band interpolation and search for valleys (4 atoms, 10 bands, 203 irreducible k-points): 19 s on 4 vCPUs (AMD EPYC).", "Together these used 5.8 vCPU-hours."]}}